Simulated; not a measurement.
{"material": "amorphous SiO₂/largely crystalline HfO₂ with an oxide layer of 50% Al and 50% Na", "family": "dipole layers between amorphous silica and largely crystalline hafnia", "design": {"dopant": "Na", "codopant": "Al", "share": 50}, "added_cations_1e14_per_cm2": {"Al": 3.63, "Na": 3.63}, "method": "Learned potentials made this structure. NEP89 quenched the two films, and PET-MAD relaxed them, and then, with every mass set to 25 u, melted the middle of the stack at 5000 K, held it at 3200 K for 4.5 ps, cooled it to 1400 K in 9 ps and then to 100 K, and relaxed it. r²SCAN at 500 eV (PAW, Γ point, dipole correction) then relaxed it for up to 12 steps, towards 0.12 eV/Å. Atoms tagged 0 stayed where the potentials put them, and those tagged 2 moved as one body. The undoped stacks' and crystalline oxides' values were calculated beforehand in the DFT code, with the same PAW files. A threshold shift is the vacuum step of a blank, which is the same stack with a layer of HfO₂, less this stack's.", "check_against_measurements": "This method missed its check: for six elements, differences between mean shifts were 0.32 V off, where 0.25 was allowed and predicting no change gives 0.44. That supports a large change's direction, and not its size. The other quantities are unchecked. Measured with Al alone, in other stacks: +40 mV for each 10¹⁴/cm² (Suarez-Segovia et al., IEEE Electron Device Letters), and +0.12 V for 0.56 nm of its oxide (Zheng et al., IEEE Transactions on Electron Devices, 2022). No measured shift was compared for Na.", "limits": "There is no silicon channel, gate metal or fixed charge, and the layer was put at the interface by hand. The potentials have no explicit long-range electrostatics. PET-MAD's energies favour large dipoles more than r²SCAN's do, so it probably exaggerates differences between layers. The slab's free faces can set its gap. The melt's height is fixed by an assumed volume for each oxide, which the added thickness mostly repeats.", "note": "This is one small glass. Its step scatters from glass to glass by 0.6 to 1.2 V, depending on the layer, so only the mean of many is a prediction. A state's shares are as the DFT code divides it among the atoms, and another division would give other shares.", "zero_of_the_shifts": "The blank only adds HfO₂ to HfO₂, which should shift nothing, yet its vacuum step lies 0.26 ± 0.05 V from that of the stack with no layer, for an unknown cause. So the zero of these shifts is unsure by about that much, and those from the blank were mostly more negative than the measured ones.", "threshold_shift_of_all_cells_V": {"mean": -0.811, "standard_error": 0.077, "cells": 125, "mean_from_the_stack_with_no_layer": -0.545}, "r2SCAN": {"vacuum_step_hafnia_less_silica_eV": -0.615, "slab_gap_eV": 4.195, "highest_filled_state_shares": {"O": 0.95, "Si": 0.0, "Hf": 0.05, "Na": 0.0, "Al": 0.0}, "lowest_empty_state_shares": {"O": 0.53, "Si": 0.41, "Hf": 0.0, "Na": 0.05, "Al": 0.0}, "threshold_shift_V": -0.661, "largest_force_left_eV_per_angstrom": 0.081, "dopants": {"Al": {"effective_coordination_number": 3.94, "oxygen_bond_angstrom": 1.757, "share_of_its_oxygens_on_Si": 0.57, "share_of_its_oxygens_on_Hf": 0.43}, "Na": {"effective_coordination_number": 4.38, "oxygen_bond_angstrom": 2.439, "share_of_its_oxygens_on_Si": 0.72, "share_of_its_oxygens_on_Hf": 0.39}}, "Si_O_Si_bridges": 43, "oxygens_on_one_Si": 10, "O_O_bonds": 0}, "structure_from_the_learned_potentials": {"cell_angstrom": [10.5, 10.5, 28.0], "elements": "O O O O O O Si O Si Si Si O O O O O Si Si Si O O O O O O Si Si Si O O O Si O O O O Si O O O O Si O O O O Si Si O O Si Si O O Si O O O O O Si Si Si Si O O O Si O O O Si O O Hf O O Hf Hf Hf O O O Hf O O O O Hf O O O Hf O O Hf O O O O Hf O Hf O O Hf O O O O O O Hf Hf Hf O Hf Hf O O O Hf Hf O Hf O O O Hf O Hf O O O O O O O O Hf Hf O O Hf O O Na O O O Na Al Na O Al Na Al Al O O", "tags": "0100011001001011101011011001110111101000011011110111000011000001101010102222111211211221221221212221112212222111221111111222111212112121212222111111111111111111", "positions_angstrom": [[2.609, 7.785, 8.193], [7.186, 4.627, 11.238], [5.663, 5.964, 8.41], [4.306, 8.141, 6.245], [8.296, 1.01, 6.081], [7.529, 8.218, 11.952], [8.988, 1.052, 11.831], [8.242, 5.737, 7.405], [5.286, 4.387, 8.344], [8.723, 3.971, 11.366], [10.488, 8.053, 6.359], [6.395, 3.799, 7.334], [3.04, 2.663, 12.162], [2.153, 3.563, 5.625], [5.381, 3.548, 9.72], [1.407, 9.974, 9.144], [2.77, 4.245, 11.734], [8.825, 5.439, 5.918], [1.283, 8.325, 8.998], [3.838, 4.085, 7.682], [7.762, 9.711, 9.307], [4.305, 4.892, 11.588], [0.274, 1.742, 5.914], [7.645, 0.313, 12.3], [2.07, 9.716, 12.352], [6.728, 1.001, 6.412], [0.624, 3.317, 6.159], [3.053, 10.178, 13.611], [7.502, 7.184, 9.699], [9.948, 0.299, 10.745], [6.477, 1.127, 8.039], [6.254, 10.335, 9.056], [2.001, 4.774, 13.037], [3.67, 8.895, 14.37], [5.636, 2.802, 12.364], [6.797, 8.0, 7.429], [0.68, 3.677, 9.416], [1.538, 8.068, 5.841], [9.853, 0.628, 8.109], [2.889, 5.972, 6.169], [6.051, 10.086, 5.988], [1.05, 8.424, 12.131], [0.936, 2.082, 9.66], [4.785, 4.361, 5.265], [4.255, 0.489, 12.8], [1.943, 4.325, 10.295], [4.309, 2.105, 13.064], [0.265, 0.634, 9.419], [9.567, 6.902, 5.621], [9.837, 4.328, 10.15], [8.717, 8.235, 13.067], [7.215, 8.625, 10.461], [9.976, 4.324, 5.589], [4.895, 9.647, 8.309], [7.15, 6.618, 8.222], [6.222, 2.207, 5.428], [5.802, 9.601, 10.51], [1.24, 7.88, 10.562], [7.487, 4.775, 5.156], [0.604, 3.731, 7.713], [3.409, 4.463, 6.148], [5.507, 8.925, 6.991], [6.265, 3.812, 5.714], [5.671, 4.011, 11.253], [1.446, 7.377, 13.237], [0.049, 7.833, 8.01], [8.542, 2.4, 11.06], [2.859, 7.511, 6.609], [9.18, 4.172, 12.894], [9.984, 9.557, 6.01], [9.661, 1.204, 13.332], [9.77, 0.587, 6.502], [8.916, 3.49, 20.83], [1.923, 8.741, 20.837], [7.166, 10.155, 21.316], [3.666, 1.095, 22.844], [0.224, 4.514, 19.13], [3.903, 1.399, 16.44], [2.02, 3.083, 18.704], [5.418, 2.242, 22.418], [7.598, 5.347, 15.325], [3.815, 7.345, 19.135], [3.671, 8.786, 22.796], [0.213, 0.533, 17.543], [5.728, 2.415, 16.869], [1.919, 6.02, 21.028], [7.169, 6.346, 22.84], [9.287, 6.905, 17.69], [7.167, 4.905, 21.314], [1.918, 3.492, 20.833], [9.033, 4.388, 17.231], [5.421, 3.488, 20.831], [3.667, 10.154, 21.319], [7.048, 9.918, 19.084], [8.917, 8.739, 20.834], [7.446, 5.745, 17.284], [0.169, 6.346, 22.842], [5.416, 0.768, 21.03], [7.168, 1.096, 22.84], [0.278, 1.902, 19.066], [0.274, 5.507, 17.243], [2.059, 4.4, 17.178], [8.917, 2.243, 22.415], [3.669, 3.537, 22.79], [1.549, 6.787, 18.165], [1.92, 7.49, 22.42], [1.918, 0.769, 21.029], [0.167, 1.097, 22.842], [3.67, 6.344, 22.84], [7.199, 2.171, 18.867], [6.876, 7.593, 18.046], [5.396, 5.121, 17.319], [0.168, 10.156, 21.318], [3.668, 4.905, 21.314], [8.644, 8.588, 18.626], [8.225, 9.106, 14.332], [5.495, 3.457, 18.629], [3.511, 5.985, 17.613], [7.256, 4.714, 19.122], [1.861, 1.642, 17.077], [1.813, 9.29, 16.877], [5.419, 7.492, 22.416], [1.918, 2.242, 22.418], [0.167, 8.787, 22.793], [5.208, 8.81, 18.536], [3.595, 9.925, 19.189], [5.236, 10.364, 16.996], [8.918, 0.766, 21.028], [2.09, 8.581, 18.794], [5.416, 8.74, 20.831], [7.192, 0.873, 17.24], [8.898, 9.853, 17.179], [5.419, 6.017, 21.025], [3.652, 4.596, 19.205], [7.165, 8.788, 22.79], [4.336, 2.443, 14.643], [7.168, 3.539, 22.792], [3.838, 2.194, 18.421], [0.165, 3.538, 22.789], [0.168, 4.906, 21.315], [8.918, 7.492, 22.419], [8.919, 6.018, 21.028], [0.205, 9.622, 19.098], [9.037, 3.115, 18.764], [4.302, 7.861, 16.834], [2.502, 0.65, 14.754], [3.545, 10.112, 10.563], [9.078, 6.763, 13.421], [10.032, 8.894, 12.368], [0.098, 5.318, 15.133], [6.491, 3.278, 14.891], [2.9, 8.278, 15.812], [0.987, 2.444, 13.917], [7.265, 1.023, 15.252], [9.006, 5.301, 14.253], [5.927, 8.915, 15.03], [8.198, 0.332, 14.003], [1.523, 5.972, 14.222], [2.442, 6.559, 15.645], [9.151, 1.77, 17.177]]}, "structure_after_r2SCAN": {"cell_angstrom": [10.5, 10.5, 28.0], "elements": "O O O O O O Si O Si Si Si O O O O O Si Si Si O O O O O O Si Si Si O O O Si O O O O Si O O O O Si O O O O Si Si O O Si Si O O Si O O O O O Si Si Si Si O O O Si O O O Si O O Hf O O Hf Hf Hf O O O Hf O O O O Hf O O O Hf O O Hf O O O O Hf O Hf O O Hf O O O O O O Hf Hf Hf O Hf Hf O O O Hf Hf O Hf O O O Hf O Hf O O O O O O O O Hf Hf O O Hf O O Na O O O Na Al Na O Al Na Al Al O O", "tags": "0100011001001011101011011001110111101000011011110111000011000001101010102222111211211221221221212221112212222111221111111222111212112121212222111111111111111111", "positions_angstrom": [[2.609, 7.785, 8.193], [7.281, 4.487, 11.137], [5.663, 5.964, 8.41], [4.306, 8.141, 6.245], [8.296, 1.01, 6.081], [7.515, 8.064, 11.928], [9.094, 0.911, 11.716], [8.242, 5.737, 7.405], [5.286, 4.387, 8.344], [8.798, 3.792, 11.259], [10.488, 8.053, 6.359], [6.395, 3.799, 7.334], [3.191, 2.463, 11.901], [2.153, 3.563, 5.625], [5.403, 3.488, 9.667], [1.47, 9.927, 9.057], [2.893, 4.061, 11.595], [8.825, 5.439, 5.918], [1.285, 8.293, 8.965], [3.838, 4.085, 7.682], [7.799, 9.71, 9.305], [4.412, 4.76, 11.586], [0.274, 1.742, 5.914], [7.778, 0.083, 12.106], [2.17, 9.495, 12.162], [6.728, 1.001, 6.412], [0.624, 3.317, 6.159], [3.238, 9.894, 13.357], [7.546, 7.184, 9.672], [10.122, 0.177, 10.698], [6.477, 1.127, 8.039], [6.286, 10.312, 9.049], [2.041, 4.482, 12.873], [3.888, 8.582, 14.025], [5.764, 2.605, 12.214], [6.797, 8.0, 7.429], [0.77, 3.614, 9.374], [1.538, 8.068, 5.841], [9.853, 0.628, 8.109], [2.889, 5.972, 6.169], [6.051, 10.086, 5.988], [1.116, 8.233, 12.019], [1.048, 2.021, 9.582], [4.785, 4.361, 5.265], [4.371, 0.28, 12.539], [2.076, 4.252, 10.17], [4.415, 1.886, 12.848], [0.35, 0.592, 9.355], [9.567, 6.902, 5.621], [9.933, 4.227, 10.117], [8.806, 7.983, 12.922], [7.251, 8.613, 10.465], [9.976, 4.324, 5.589], [4.895, 9.647, 8.309], [7.15, 6.618, 8.222], [6.222, 2.207, 5.428], [5.824, 9.529, 10.477], [1.256, 7.72, 10.459], [7.487, 4.775, 5.156], [0.604, 3.731, 7.713], [3.409, 4.463, 6.148], [5.507, 8.925, 6.991], [6.265, 3.812, 5.714], [5.766, 3.885, 11.196], [1.535, 7.166, 13.097], [0.049, 7.833, 8.01], [8.623, 2.228, 10.9], [2.859, 7.511, 6.609], [9.251, 3.875, 12.787], [9.984, 9.557, 6.01], [9.727, 1.025, 13.23], [9.77, 0.587, 6.502], [9.018, 3.041, 20.475], [2.025, 8.292, 20.482], [7.268, 9.706, 20.96], [3.768, 0.646, 22.489], [0.312, 4.093, 18.796], [4.001, 1.006, 16.164], [2.102, 2.694, 18.349], [5.52, 1.793, 22.063], [7.638, 5.119, 15.042], [3.912, 6.946, 18.745], [3.774, 8.338, 22.44], [0.291, 0.17, 17.211], [5.799, 2.025, 16.584], [2.021, 5.57, 20.672], [7.271, 5.897, 22.484], [9.372, 6.516, 17.412], [7.27, 4.456, 20.959], [2.021, 3.043, 20.478], [9.099, 4.0, 16.878], [5.523, 3.039, 20.476], [3.77, 9.705, 20.964], [7.15, 9.518, 18.748], [9.02, 8.29, 20.478], [7.522, 5.381, 17.01], [0.272, 5.897, 22.487], [5.519, 0.319, 20.675], [7.27, 0.648, 22.485], [0.35, 1.494, 18.733], [0.346, 5.129, 16.987], [2.13, 4.019, 16.818], [9.019, 1.794, 22.06], [3.772, 3.088, 22.434], [1.654, 6.404, 17.807], [2.022, 7.042, 22.064], [2.021, 0.32, 20.674], [0.27, 0.648, 22.487], [3.772, 5.895, 22.485], [7.293, 1.757, 18.545], [6.99, 7.206, 17.75], [5.501, 4.711, 16.994], [0.27, 9.707, 20.963], [3.771, 4.456, 20.959], [8.759, 8.212, 18.297], [8.386, 8.844, 14.212], [5.57, 3.057, 18.307], [3.63, 5.588, 17.236], [7.354, 4.284, 18.792], [1.928, 1.282, 16.744], [2.024, 8.896, 16.515], [5.521, 7.042, 22.06], [2.02, 1.793, 22.062], [0.27, 8.338, 22.438], [5.319, 8.403, 18.188], [3.706, 9.514, 18.839], [5.346, 9.965, 16.668], [9.02, 0.317, 20.672], [2.192, 8.189, 18.438], [5.519, 8.291, 20.476], [7.269, 0.475, 16.945], [8.992, 9.476, 16.853], [5.521, 5.568, 20.67], [3.734, 4.186, 18.843], [7.268, 8.339, 22.435], [4.38, 2.204, 14.42], [7.27, 3.09, 22.437], [3.909, 1.778, 18.119], [0.267, 3.09, 22.434], [0.27, 4.458, 20.96], [9.021, 7.042, 22.064], [9.021, 5.569, 20.673], [0.308, 9.207, 18.732], [9.108, 2.711, 18.408], [4.523, 7.449, 16.461], [2.679, 0.305, 14.537], [3.56, 9.943, 10.335], [9.155, 6.48, 13.126], [10.096, 8.693, 12.235], [0.174, 5.124, 14.901], [6.583, 2.995, 14.668], [3.127, 7.919, 15.464], [1.142, 2.175, 13.876], [7.268, 0.732, 14.974], [9.084, 5.069, 14.056], [6.092, 8.415, 14.748], [8.298, 0.058, 13.823], [1.607, 5.713, 14.008], [2.68, 6.197, 15.316], [9.24, 1.389, 16.817]]}, "run_times": ["melt and quench of 2 cells with the learned potential PET-MAD, 64 runs (160 atoms): 2,497 to 6,176 s each on 4 vCPUs (AMD EPYC, Intel Xeon).", "r²SCAN relaxation, 125 runs (160 atoms): 102 to 936 s each on 16 vCPUs (AMD EPYC, Intel Xeon).", "HSE06 single point, 4 runs (160 atoms): 386 to 855 s each on 16 vCPUs (AMD EPYC, Intel Xeon)."]}